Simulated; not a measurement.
{"formula": "BaMgBiI", "space_group": "R-3m", "property": "relaxed structure and formation energy", "method": {"name": "r²SCAN+rVV10", "program": "dft", "known_error": "On layered crystals in our tests, it missed measured formation enthalpies by 0.08 eV per atom and volumes by 1.9% on average. Its competing phases and elements may have used any of our builds. Put on one zero, their energies agreed within 0.13 meV per atom in nine of ten, but about one magnetic run in fifty ended in another state."}, "notes": ["The values with spin–orbit coupling rest on a further run, with no atom moved. All the others leave it out. In our tests on four compounds of Pb, formation energies lay 0.12 eV per atom below measured enthalpies on average without the coupling, and 0.03 below with it.", "The hull is built from a list of measured and predicted phases of these elements, in the same method. Most of those were relaxed by a learned potential and then loosely by DFT, which in a few left the potential's cell as it was.", "Without spin–orbit coupling, which lowers free atoms of Tl, Pb, Bi and Po, the cohesive energy is too high.", "The formation energy is relative to bcc Ba, hcp Mg, rhombohedral Bi and solid I₂.", "Our list of phases has no other structure of this formula, so none was compared.", "Without spin–orbit coupling, the gap in r²SCAN+rVV10 of a compound of Pb, Bi or Po can be far wider than the real one, as it is in PbTe and Bi₂Te₃.", "With spin–orbit coupling a gap in r²SCAN+rVV10 is usually too narrow, so it needn't be nearer the real one than the gap without."], "values": {"formation_energy_eV_per_atom": -1.235, "energy_above_hull_meV_per_atom": 46, "cohesive_energy_eV_per_atom": 3.25, "band_gap_eV": 1.53, "gap_is_direct": false, "least_direct_gap_eV": 1.66, "density_g_per_cm3": 5.19, "volume_Å3_per_atom": 39.83, "magnetic_order": "none", "formation_energy_with_spin_orbit_eV_per_atom": -1.213, "band_gap_with_spin_orbit_eV": 1.0, "least_direct_gap_with_spin_orbit_eV": 1.15, "dimensions_of_bonding": 2, "is_polar": false, "nearest_neighbours_Å": {"Mg–Bi": 2.95, "Ba–I": 3.41}, "neighbours": {"Ba": "3 I at 3.41 Å and 3 Bi at 3.58 Å", "Mg": "4 Bi (1 at 2.95 and 3 at 2.98 Å) and 3 Mg at 3.48 Å", "Bi": "4 Mg (1 at 2.95 and 3 at 2.98 Å) and 3 Ba at 3.58 Å", "I": "3 Ba at 3.41 Å [IBa₃ trigonal pyramid]"}, "lowest_mixture_of_other_formulas": [{"formula": "BaMg2Bi2", "space_group": "P-3m1", "share_of_atoms": 0.625, "formation_energy_eV_per_atom": -0.792, "structure_is_from": "the Materials Project"}, {"formula": "BaI2", "space_group": "Pnma", "share_of_atoms": 0.375, "formation_energy_eV_per_atom": -2.096, "structure_is_from": "the Materials Project"}], "energy_above_that_mixture_meV_per_atom": 46}, "structure": {"cell": {"a": 4.913, "c": 45.726}, "sites": [["Ba", "6c", 0, 0, 0.09], ["Mg", "6c", 0, 0, 0.3113], ["Bi", "6c", 0, 0, 0.3757], ["I", "6c", 0, 0, 0.2019]], "relaxed_in": "r²SCAN+rVV10", "before_relaxation": {"source": "a calculated one from the Alexandria database", "space_group": "R-3m", "cell": {"a": 4.989, "c": 48.35}, "sites": [["Ba", "6c", 0, 0, 0.0862], ["Mg", "6c", 0, 0, 0.3122], ["Bi", "6c", 0, 0, 0.3739], ["I", "6c", 0, 0, 0.2079]]}}, "notes_on_the_results": {"notes": ["DFT reaches this structure both by itself and after a learned potential has taken the relaxation's first steps. No distortion of lower symmetry was looked for, except any that an order of spins or orbitals brings, so the crystal may be unstable against one.", "Through its 3 I, Ba shares corners with 6 Ba (Ba–I–Ba 92°). That count leaves out Mg and Bi.", "The strongest bonds, judged by their lengths, form layers, and the shortest contact between those is I–I at 4.29 Å.", "No moments survive from a start with parallel spins.", "The band gap is indirect, from Γ to the zone-boundary point k = (0, 0.5, 1). The least direct gap lies at Γ. Here k is in the reciprocal axes of the conventional cell."]}, "run_times": {"relaxation_and_ground_state": ["The learned potential PET-MAD, first guess at the structure, which DFT may not use (8 atoms): 8 s on 4 vCPUs (AMD EPYC).", "r²SCAN+rVV10 single point, 3 runs (8 atoms): from 6 s (49 k-points, spin-polarised) to 6 s (16 k-points) on 4 vCPUs, summing to 18 s.", "r²SCAN+rVV10 relaxation, 2 runs (8 atoms, 6 steps): 12 s (16 k-points) and 23 s (49 k-points) on 4 vCPUs (Intel Xeon).", "r²SCAN+rVV10 relaxation (8 atoms, 128 k-points, 2 steps): 8 s on 16 vCPUs (Intel Xeon).", "r²SCAN+rVV10 single point with band energies, 2 runs (8 atoms, 49 k-points): 11 s (bands at 14 k-points) and 18 s (bands at 35 k-points) on 4 vCPUs (Intel Xeon).", "r²SCAN+rVV10+SOC single point with band energies, 2 runs (8 atoms, 16 k-points): 8 s (with a search for the band edges over many further k-points) and 10 s (bands at 8 k-points) on 16 vCPUs (Intel Xeon).", "Together these used 13 vCPU-minutes."]}}